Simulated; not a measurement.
{"defect": "a vacancy of O", "passivant": "F", "place": "0.7 Å into the amorphous InGa₃Zn₂O₈ from interface 1, amorphous InGa₃Zn₂O₈ under amorphous HfO₂", "stack": "amorphous HfO₂ on amorphous InGa₃Zn₂O₈", "series": ["the passivants of one O vacancy (at O257, a vacancy of O) in a stack of amorphous HfO₂ on amorphous InGa₃Zn₂O₈, by the passivant", "F at the O vacancy of amorphous InGa₃Zn₂O₈ in a stack of amorphous HfO₂ on amorphous InGa₃Zn₂O₈, by its depth at interface 1, amorphous InGa₃Zn₂O₈ under amorphous HfO₂", "F, at the vacancy that O257 leaves in a stack of amorphous HfO₂ on amorphous InGa₃Zn₂O₈, and in stacks made from the same glass, by the channel's share of In among In and Ga"], "model": "The clean cell has 260 atoms and is 11.0 × 11.0 Å in the plane. It repeats 14 Å of amorphous InGa₃Zn₂O₈ and 12 Å of amorphous HfO₂, with no vacuum. The periodic stack has 14 Å of amorphous InGa₃Zn₂O₈ and 12 Å of amorphous HfO₂, with two abrupt interfaces and no hydrogen. Both glasses were melted and quenched together, with walls to keep their cations from mixing, on the learned potential NEP89, and then annealed on the learned potential PET-MAD, while a restraint kept the layers from polarising along the normal. This one was chosen from 8 that r²SCAN relaxed, by their energies, gaps, built-in fields and odd coordinations. It was quenched as InGaZnO₄, and Ga then replaced half of the In, evenly in depth and on the sites with fewer neighbours. r²SCAN aged it by keeping whichever of 601 local disturbances lowered it, and relaxed its atoms and its period at a fixed area. The glass rearranged on that replacement, with atoms moving by up to 2.3 Å, so a site may have other neighbours than in the InGaZnO₄ stack. It is one model of many possible local structures.", "method": "Plane-wave PAW DFT in our DFT code, with waves that fade out about a cutoff of 510 eV and end at 561, the one k-point (¼, ¼, ¼) and 0.01 eV of Gaussian smearing. The meta-GGA r²SCAN and the screened hybrid HSE06 each relaxed all the atoms, at a fixed lattice. The learned potential PET-MAD, which knows no charge, relaxed 50 starts of the bare defect and 42 with the passivant, and proposed their forms. Rough neutral single points, and then the relaxed states' orbitals, suggested which charges could be stable with the Fermi level between about 0.0 and 4.5 eV on HSE06's scale below. No charge past ±4 was tried, nor past ±2 in a cell that differs from the clean one only by an O atom or an added H. r²SCAN relaxed the likeliest forms, and any that were built by rule, with the charge +2, +1 or 0 when bare and +1 or 0 with the passivant. In each charge that the bare defect or the passivated one held, it also relaxed any new form among the lowest two that another learned potential found from those forms and 32 or more distortions. For the bare and the passivated defect that search had two rounds, whose starts and forms are counted together, repeats included. The second had more and other distortions, and handed up to twice as many forms to r²SCAN. HSE06 relaxed the lowest of them, and further starts. Each charge's lowest state was then solved again with a free spin and a search for lower electronic states. A charge counts only if it stays at the defect, and its periodic images are removed by this study's own solution of Komsa and Pasquarello's model for layered dielectrics. The single points are only of the charges that HSE06 holds. So small a cell can't show a shallow level. A layer's band edges are calculated apart, in the same functional on a k-mesh, and lined up by the potential at its inner atoms. They are the bulk material's, and lack a thin layer's confinement, though a monolayer's are those of the lone sheet. A crystal's have r²SCAN's shift from spin–orbit coupling, which nothing else has, and a glass's lie in the tails of its bands. No energy has vibrations or temperature.", "known_errors": "Against 10 measured activation energies of H₂'s reaction with dangling bonds and of the H's loss, with zero-point terms, HSE06 was 0.35 eV off on average (16% of their size). That missed our marks, but beat predicting no change between like cases. The others' mean misses were: HISS 0.36 eV (17%), r²SCAN 0.39 eV (18%). At the Si and Ge of a channel, its barriers counted from H₂ in the gas were on average 0.33 eV too low (21%), and its energies to free an H atom 0.48 eV too high (18%). Some of the measured barriers count from H₂ dissolved in the oxide, which could move that first error by 0.1 eV (6%) either way. Those are all in Si, SiGe, SiC or SiO₂, and no other material's, passivant's or step's energy was checked. r²SCAN's anharmonic X–H stretches were on average 2.6% from 12 measured ones, some of them on free surfaces. That failed our check, as it did no better between like cases than predicting no change. Against 10 measured levels of dangling bonds at Si and SiC under SiO₂, HSE06 was 0.58 eV off on average (28% of the gap). That failed our check, as it did no better between like cases than predicting no change. On Si its +1/0 levels were on average 0.31 eV too low (28%), and its 0/−1 levels 0.13 eV too high (12%). On SiC those of a C adatom over a second-layer C, which may not be the measured centre, were 2.01 eV too high (62%). Against 46 measured levels of main-group defects in bulk crystals, placed in the middle of such stacks' channels, HSE06 gave a value for 43, and was 0.13 eV off on average (7% of the gap). That missed our marks, but beat predicting no change between like cases. Against 24 measured levels of transition metals placed likewise, HSE06 was 0.18 eV off on average (13% of the gap). That passed our check. Against 9 measured levels in insulators, which are less surely assigned, HSE06 gave a value for 7, and was 0.54 eV off on average (8% of the insulator's calculated gap), mostly too low. That missed our marks, but beat predicting no change between like cases. Against 36 measured valence offsets at insulators, HSE06 was 0.73 eV off on average (36% of their size), mostly too low. That missed our marks, but beat predicting no change between like cases. HSE06's isotropic hyperfine couplings were a median of 22% from 9 measured ones. That missed our marks, but beat predicting no change between like cases. A 4×4 k-mesh moved r²SCAN's formation energies of seven defects by up to 0.03 eV (about 1%) in a stack on Si that is 12 Å wide, and a Si vacancy's by 0.18 eV (about 5%) in one of 11 Å. The search for forms had one round unless the method says two, and it can miss a lower one, above all in a glass. After one round, a harder search put some charge over 0.1 eV lower in r²SCAN in 18 of 70 random defects, by 0.55 eV on average (19% of those formation energies) and up to 1.3. After two, a third round did so in 8 of 50 others, by 0.47 eV on average (23% of those formation energies) and up to 1.0. A state with fewer than two unpaired electrons had our DFT code's light search for lower electronic states, and its standard one lowered none of 180 such states. In 139 defects, VASP's r²SCAN levels on the same structures differed by 0.02 eV on average (0.8% of the first layer's HSE06 gap). In 73 cases drawn at random, a wider search from another seed found a passivated form over 0.1 eV lower in r²SCAN for 21, by up to 3.44 eV (74% of its binding energy). In 69 cases, VASP's r²SCAN binding energy on the same structures differed by 0.03 eV on average (0.5%).", "notes": ["The lone interstitial: In HSE06's charge −1 it brings the new bonds Ga30–O66, Zn42–F261 and Zn48–F261. Charge +1 is lower in part of the gap, with holes in a new bond between two of the stack's anions beside the F. At the valence edge only the ion is used, since such a glass can trap holes in that way by itself.", "In HSE06 the valence band of amorphous HfO₂ reaches into the gap of amorphous InGa₃Zn₂O₈, to 0.54 eV, so a level or a Fermi level under that lies in that band.", "Bare: In r²SCAN charge +2 lies 0.56 eV lower, by its relaxation alone, once the defect has moved to a site nearby, which isn't counted here.", "Bare: In HSE06 these atoms have left their sites in the clean stack, by up to 1.5 Å: in charge +1, Zn51. The energies and levels of such a charge include that rearrangement.", "Bare: No vacancy was annealed. An ionic glass can close up around an ionised one, so charge +2 may reach lower forms, which would raise its levels. In two bulk cells of amorphous IGZO, anneals gained 0.5 to 0.9 eV, though much of that may have been the glass's own ageing.", "Bare: A level within about 1 eV of an edge of amorphous InGa₃Zn₂O₈ may be that of a carrier which the glass traps by itself, beside the defect.", "Bare: At a level outside the gap of amorphous InGa₃Zn₂O₈, one of the two charges would in time give its carrier to those bands. It stays at the defect here, since this thin cell's gap is wider or its own atoms hold it.", "With the passivant: In charge +1 the atoms ended in different forms in HSE06 and r²SCAN, so part of their difference is one of structure.", "With the passivant: Other charges were tried only in r²SCAN, which gave none that HSE06 took up. This cell can't show a shallow level.", "Bare: In HSE06's charge +2 and +1 the atoms that have moved or rebonded reach nearly or right across the cell, so that form may need its own periodic images. "], "conventions": "Edges, levels and orbitals count from each functional's own valence edge of amorphous InGa₃Zn₂O₈, where that layer comes nearest to the bare defect, though a lone interstitial inside that layer counts from the edge at its own place. A built-in field makes that edge vary with depth, which moves any energy that changes the charge. A binding energy is what it takes to remove the passivant, and a reaction energy is negative where passivation gives energy off. An energy at an edge or at mid-gap has the Fermi level there in amorphous InGa₃Zn₂O₈, and each defect in its lowest held charge. Atoms keep their numbers in the clean stack, added ones follow those, and z runs across the layers. Each near atom is at its periodic image nearest the defect, so a bond may cross the cell's edge. An IAO charge is an atom's charge in our DFT code's intrinsic atomic orbitals.", "band_edges_eV": {"HSE06": {"amorphous InGa₃Zn₂O₈": {"valence": 0.0, "conduction": 2.86}, "amorphous HfO₂": {"valence": 0.54, "conduction": 6.09}}, "HISS": {"amorphous InGa₃Zn₂O₈": {"valence": 0.0, "conduction": 3.81}, "amorphous HfO₂": {"valence": 0.57, "conduction": 6.93}}, "TASK": {"amorphous InGa₃Zn₂O₈": {"valence": 0.0, "conduction": 2.71}, "amorphous HfO₂": {"valence": 0.4, "conduction": 5.72}}, "r²SCAN": {"amorphous InGa₃Zn₂O₈": {"valence": 0.0, "conduction": 1.71}, "amorphous HfO₂": {"valence": 0.43, "conduction": 4.88}}}, "binding_energy_eV": {"against a free F atom": {"with both in charge +1": {"HSE06": 5.4, "HISS": 5.64, "r²SCAN": 5.62}, "at the valence edge": {"HSE06": 1.62, "HISS": 1.2, "r²SCAN": 2.84}, "at mid-gap": {"HSE06": 3.05, "HISS": 3.11, "r²SCAN": 3.7}, "at the conduction edge": {"HSE06": 4.48, "HISS": 4.74, "r²SCAN": 4.55}}, "against interstitial F, as found at one place 5.4 Å into the amorphous InGa₃Zn₂O₈": {"at the valence edge, with that as the fluoride ion": {"HSE06": 1.18, "r²SCAN": 1.12}, "at mid-gap, with that as the fluoride ion": {"HSE06": 1.18, "r²SCAN": 1.12}, "at the conduction edge, with that as the fluoride ion": {"HSE06": 1.18, "r²SCAN": 1.12}, "at mid-gap, with that in its lowest charge, which in HSE06 is +1": {"HSE06": 0.64, "r²SCAN": 1.12}}}, "reaction_energy_at_mid-gap_eV": {"exchanging atoms with F₂ molecules": {"HSE06": -2.28, "HISS": -2.46, "r²SCAN": -2.84}, "from HF, giving off 1/2 H₂": {"HSE06": 0.63, "HISS": 0.58, "r²SCAN": -0.02}}, "effect on the gap of amorphous InGa₃Zn₂O₈": {"bare, it has the charge +2 across the gap, as a fixed charge or an ionised donor; with the passivant, it has the charge +1 across the gap, as a fixed charge or an ionised donor": ["HSE06", "r²SCAN"], "bare, it has a deep level in the gap; with the passivant, it has the charge +1 across the gap, as a fixed charge or an ionised donor": ["HISS"]}, "lowest_held_charges_as_the_Fermi_level_rises_through_that_gap": {"bare": {"HSE06": ["+2"], "HISS": ["+2", "0"], "TASK": ["+2", "0"], "r²SCAN": ["+2"]}, "passivated": {"HSE06": ["+1"], "HISS": ["+1"], "r²SCAN": ["+1"]}}, "charge_transition_levels_eV": {"bare": {"+2/+1, which are never the lowest together in HSE06": {"HSE06": 3.78, "HISS": 4.43, "TASK": 3.13, "r²SCAN": 2.78}, "+2/0": {"HSE06": 3.06, "HISS": 3.67, "TASK": 2.46, "r²SCAN": 2.12}, "+1/0, which are never the lowest together in HSE06": {"HSE06": 2.33, "HISS": 2.91, "TASK": 1.78, "r²SCAN": 1.46}}, "passivated": "No deep level was found."}, "agreement_of_the_functionals": {"spread_of_the_binding_energy_at_mid-gap": "0.65 eV, or 21% of HSE06's binding energy", "all_give_the_reaction_with_the_elements_one_sign": true, "all_give_one_effect_on_the_gap": false}, "bare_at_mid-gap_in_HSE06": [{"charge": "+2", "net_spin_moment_mu_B": 0, "atoms": [{"atom": "Ga11", "bonds_angstrom": {"O191": 1.793, "O78": 1.828, "O130": 1.853, "O195": 1.857}, "bond_angles_degrees": [93.6, 105.1, 107.7, 107.9, 118.6, 120.1], "iao_charge": 1.04, "iao_charge_in_the_clean_stack": 1.04}, {"atom": "Zn51", "bonds_angstrom": {"O78": 1.907, "O114": 1.94, "O209": 1.998}, "bond_angles_degrees": [82.4, 122.3, 143.4], "iao_charge": 1.52, "iao_charge_in_the_clean_stack": 1.54}, {"atom": "Hf174", "bonds_angstrom": {"O201": 1.944, "O130": 2.005, "O117": 2.008, "O210": 2.015, "O89": 2.229}, "iao_charge": 1.56, "iao_charge_in_the_clean_stack": 1.57}, {"atom": "Ga2", "bonds_angstrom": {"O195": 1.822, "O249": 1.838, "O212": 1.841, "O90": 1.854}, "bond_angles_degrees": [92.0, 92.6, 101.4, 118.3, 120.7, 131.3], "iao_charge": 1.05, "iao_charge_in_the_clean_stack": 1.06}, {"atom": "O78", "bonds_angstrom": {"Ga11": 1.828, "Zn51": 1.907, "In28": 2.156}, "bond_angles_degrees": [100.9, 121.7, 127.4], "iao_charge": -0.95, "iao_charge_in_the_clean_stack": -0.8}, {"atom": "O91", "bonds_angstrom": {"Hf147": 1.966, "Hf144": 2.067, "In23": 2.473}, "bond_angles_degrees": [83.8, 104.5, 149.4], "iao_charge": -0.77, "iao_charge_in_the_clean_stack": -0.76}, {"atom": "Ga15", "bonds_angstrom": {"O237": 1.832, "O182": 1.834, "O82": 1.88, "O218": 1.896}, "bond_angles_degrees": [86.6, 97.2, 102.2, 119.1, 119.7, 128.0], "iao_charge": 1.06, "iao_charge_in_the_clean_stack": 1.03}, {"atom": "O195", "bonds_angstrom": {"Ga2": 1.822, "Ga11": 1.857, "Hf144": 2.59}, "bond_angles_degrees": [89.9, 110.0, 133.6], "iao_charge": -0.82, "iao_charge_in_the_clean_stack": -0.8}], "distances_across_the_defect_angstrom": {"Ga11–Hf174": 3.19, "Ga11–Zn51": 3.26, "Zn51–Hf174": 4.04}, "new_bonds_angstrom": {"Ga11–O195": 1.86, "Zn51–O78": 1.91, "Zn60–O213": 2.15, "O64–Hf173": 2.15, "O89–Hf174": 2.23, "O136–Hf147": 2.67, "Hf166–O184": 2.74, "Hf171–O255": 2.38}, "broken_bonds_angstrom": {"Ga2–O78": 3.55, "Ga2–O91": 3.08, "Ga15–O195": 2.67, "In23–O114": 3.1, "Zn51–O196": 3.35, "O97–Hf178": 2.84, "O117–Hf164": 3.42, "O129–Hf179": 2.95, "O140–Hf179": 3.01, "Hf143–O195": 2.88, "Hf171–O182": 3.12}, "largest_move_of_a_host_atom_angstrom": {"within 5 Å": 1.29, "beyond": 0.55}, "included_correction_for_periodic_images_eV": 0.12}], "passivated_in_HSE06": [{"charge": "+1", "net_spin_moment_mu_B": 0, "atoms": [{"atom": "F261", "bonds_angstrom": {"Ga11": 1.922, "Zn51": 1.964, "Hf174": 2.602}, "bond_angles_degrees": [87.7, 117.7, 154.6], "iao_charge": -0.59}, {"atom": "O64", "bonds_angstrom": {"Hf146": 2.085, "Hf173": 2.131, "Hf159": 2.25}, "bond_angles_degrees": [98.0, 100.3, 149.1], "iao_charge": -0.8, "iao_charge_in_the_clean_stack": -0.82}, {"atom": "Hf180", "bonds_angstrom": {"O199": 2.075, "O87": 2.079, "O139": 2.088, "O239": 2.104, "O92": 2.175, "O246": 2.206}, "iao_charge": 1.61, "iao_charge_in_the_clean_stack": 1.6}, {"atom": "O89", "bonds_angstrom": {"Hf147": 2.115, "Hf172": 2.141, "Hf174": 2.261}, "bond_angles_degrees": [97.4, 125.4, 136.3], "iao_charge": -0.83, "iao_charge_in_the_clean_stack": -0.81}, {"atom": "Hf173", "bonds_angstrom": {"O136": 2.028, "O139": 2.031, "O229": 2.071, "O64": 2.131, "O210": 2.201, "O243": 2.331}, "iao_charge": 1.54, "iao_charge_in_the_clean_stack": 1.55}, {"atom": "O109", "bonds_angstrom": {"Zn60": 1.934, "Hf171": 1.961, "Hf170": 2.103}, "bond_angles_degrees": [96.6, 119.4, 138.2], "iao_charge": -0.92, "iao_charge_in_the_clean_stack": -0.94}, {"atom": "Hf147", "bonds_angstrom": {"O91": 1.946, "O63": 1.969, "O242": 2.009, "O89": 2.115, "O259": 2.206}, "iao_charge": 1.55, "iao_charge_in_the_clean_stack": 1.51}], "new_bonds_angstrom": {"Ga11–F261": 1.92, "Zn51–F261": 1.96, "O64–Hf173": 2.13, "O89–Hf174": 2.26, "Hf174–F261": 2.6}, "broken_bonds_angstrom": {"O64–Hf180": 2.87, "O89–Hf173": 2.93, "O109–Hf147": 3.07}, "largest_move_of_a_host_atom_angstrom": {"within 5 Å": 0.65, "beyond": 0.49}, "included_correction_for_periodic_images_eV": 0.05, "near_atoms_angstrom": {"F261": [0.0, 0.0, 0.0], "Ga11": [-1.44, 1.23, -0.33], "Zn51": [1.2, -0.43, -1.5], "Hf174": [-0.8, -0.11, 2.47], "O130": [-1.74, 1.36, 1.47], "O78": [-2.51, 0.11, -1.19], "O210": [-0.29, -1.98, 2.01], "O114": [2.27, -1.75, -0.4], "O191": [-0.78, 2.72, -0.97], "O117": [0.98, 0.91, 2.69], "O95": [0.06, 0.66, -3.2], "Hf161": [1.41, -3.07, 1.21], "O209": [1.21, -1.91, -2.86], "In28": [-2.64, -1.91, -1.72], "O113": [3.61, 0.33, 0.87], "O196": [2.87, 0.25, -2.46], "In26": [0.37, 2.73, -2.7], "O89": [-2.86, -1.03, 2.62], "O63": [-3.12, -2.86, 0.04], "O91": [-4.76, -0.13, 0.47], "Hf147": [-4.28, -1.84, 1.27], "Hf173": [-1.27, -3.35, 3.43], "O229": [0.15, -4.41, 2.36], "O139": [0.04, -2.72, 4.85], "O136": [-2.95, -4.09, 2.56], "O259": [5.04, -2.58, 0.05], "Hf170": [3.96, -3.09, 3.23], "Hf146": [0.19, 4.82, 3.52], "O243": [-2.49, -2.14, 5.0], "Hf172": [-4.14, -0.94, 4.33], "Zn60": [4.34, -4.49, 0.58], "O242": [-5.34, -1.98, 2.96], "O64": [-1.24, -5.12, 4.61], "O109": [5.31, -4.37, 2.25], "O92": [0.96, -1.83, 7.01], "Hf159": [-2.36, 4.18, 5.56], "O239": [1.36, -5.31, 5.14], "Hf180": [0.56, -3.9, 6.49], "Hf171": [-4.48, -5.49, 3.32], "O246": [-1.33, -2.98, 7.15], "O87": [2.47, -4.1, 7.29], "O199": [0.23, -5.11, 8.14]}}], "higher_forms_with_the_passivant": {"charge +1": {"r²SCAN": [{"eV_higher": 0.04, "net_spin_moment_mu_B": 0, "new_bonds_angstrom": {"Ga11–F261": 1.92, "Zn51–O95": 2.25, "Zn51–F261": 1.97, "O64–Hf173": 2.16, "O89–Hf174": 2.27, "Hf174–F261": 2.56}, "broken_bonds_angstrom": {"O64–Hf180": 2.84, "O89–Hf173": 2.88, "O109–Hf147": 3.04}}, {"eV_higher": 0.21, "net_spin_moment_mu_B": 0, "new_bonds_angstrom": {"Ga11–O195": 2.14, "Ga11–F261": 2.09, "Zn51–O113": 1.96, "Zn51–O117": 2.11, "Zn51–F261": 2.0, "Zn60–O213": 2.15, "Hf174–F261": 2.3, "Hf178–O242": 2.28}, "broken_bonds_angstrom": {"Ga2–O91": 2.62, "Ga2–O195": 2.61, "In23–O114": 2.83, "Zn51–O196": 2.63, "Zn51–O209": 3.88, "Zn60–O109": 2.55, "O117–Hf164": 3.4}}, {"eV_higher": 0.28, "net_spin_moment_mu_B": 0, "new_bonds_angstrom": {"Ga11–O195": 1.89, "Zn51–O78": 1.97, "Zn51–F261": 2.07, "Hf171–O255": 2.51, "Hf174–F261": 2.1}, "broken_bonds_angstrom": {"Ga2–O78": 3.29, "Ga2–O91": 2.78, "Ga15–O195": 2.69, "In23–O90": 2.92, "In23–O91": 2.78, "Zn51–O196": 3.04, "Hf171–O182": 2.84}}]}}, "charges_tried_and_not_held_with_the_passivant": {"r²SCAN": {"0": "an electron lay in the stack's own empty states, wholly or in part"}}, "run_times": ["r²SCAN relaxation in our DFT code, 69 runs (259 to 261 atoms): 154 to 660 s each on 16 vCPUs (AMD EPYC, Intel Xeon).", "search of the defect's forms with the learned potential PET-MAD, 6 runs (259 to 261 atoms): 219 to 550 s each on 16 vCPUs (AMD EPYC).", "r²SCAN single point with a search for lower states in our DFT code, 8 runs (259 to 261 atoms): 178 to 319 s each on 32 vCPUs (AMD EPYC, Intel Xeon).", "r²SCAN rough single points on the proposed forms in our DFT code, 10 runs (259 to 261 atoms): 50 to 233 s each on 16 vCPUs (AMD EPYC, Intel Xeon).", "relaxations with a learned potential, and not DFT, 14 runs (259 to 261 atoms): 8 to 17 s each on one shared H100.", "HSE06 relaxation in our DFT code, 11 runs (259 to 261 atoms): 363 to 2,720 s each on 32 vCPUs (AMD EPYC, Intel Xeon).", "HSE06 single point with a search for lower states in our DFT code (260 atoms): 1,134 s on 32 vCPUs (AMD EPYC).", "HSE06 single point with a search for lower states in our DFT code, 4 runs (259 to 261 atoms): 59 to 71 s each on one H200.", "HSE06 single point with a search for lower states in our DFT code, 3 runs (259 to 261 atoms): 63 to 78 s each on one H100.", "HISS single point with a search for lower states in our DFT code, 2 runs (259 atoms): 83 to 92 s each on one H200.", "HISS single point with a search for lower states in our DFT code (260 atoms): 1,857 s on 32 vCPUs (Intel Xeon).", "HISS single point with a search for lower states in our DFT code, 2 runs (259 to 260 atoms): 82 to 104 s each on one H100.", "TASK single point with a search for lower states in our DFT code, 4 runs (259 to 260 atoms): 219 to 338 s each on 32 vCPUs (AMD EPYC).", "HSE06 relaxation in our DFT code (261 atoms): 31 s on one H200."]}